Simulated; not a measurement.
{"formula": "YRhO3", "space_group": "Pnma", "property": "electric field gradients and quadrupole couplings", "method": {"name": "r²SCAN", "program": "dft", "known_error": "In our tests on 74 crystals, 83 quadrupole couplings of various elements lay typically 10% from the measured ones, and within 25% four times in five, though small ones can be far off."}, "notes": ["The gradients are for atoms at rest. Vzz is the tensor's principal value of largest size. A coupling is the size of eQVzz/h, for the isotope's tabulated quadrupole moment Q (Stone, IAEA, INDC(NDS)-0833, 2021). A site's number counts its element's sites in the structure's order.", "The remaining notes are on the crystal's structure and ground state.", "In our tests on compounds of Rh, Ir, Pd, Pt or Au with oxygen or a halogen, the gap in r²SCAN was typically 30 to 50% narrower than HSE06's, which may itself be too wide."], "caution": "Some of these results are doubtful; see the notes after them.", "values": {"sites": {"Y": {"Vzz_1e21_V_per_m2": -8.59, "asymmetry": 0.48}, "Rh": {"Vzz_1e21_V_per_m2": -3.19, "asymmetry": 0.91}, "O1": {"Vzz_1e21_V_per_m2": 9.98, "asymmetry": 0.66, "Vzz_axis": "along b", "isotope": "17O", "quadrupole_coupling_size_MHz": 6.18, "highest_NQR_line_MHz": 1.73}, "O2": {"Vzz_1e21_V_per_m2": 11.1, "asymmetry": 0.31, "Vzz_axis": "at 19° to its shortest bond (to Rh)", "isotope": "17O", "quadrupole_coupling_size_MHz": 6.84, "highest_NQR_line_MHz": 2.01}}}, "structure": {"cell": {"a": 5.751, "b": 7.586, "c": 5.227}, "sites": [["Y", "4c", 0.0836, 0.25, 0.4705], ["Rh", "4a", 0, 0, 0], ["O", "4c", 0.4489, 0.25, 0.6317], ["O", "8d", 0.1907, 0.5615, 0.6775]], "relaxed_in": "r²SCAN", "starting_structure": "a calculated one from the Materials Project"}, "ground_state": {"method": "r²SCAN", "program": "dft", "energy_above_hull_meV_per_atom": 0, "magnetic_order": "none"}, "notes_on_the_results": {"notes": ["By Löwdin's projections, O1's p orbital along the axis of Vzz holds 1.51 electrons, and the two across it 1.73 each on average; O2's p orbital along the axis of Vzz holds 1.49 electrons, and the two across it 1.74 each on average. These counts move charge from anions to cations, so they compare only between sites with like neighbours, and to about 0.03 electron. In our tests such counts followed large changes of a gradient, but not always those of about 10%.", "Where the asymmetry is near 1, Vzz's sign and axis say little."]}, "run_times": {"this_property": ["r²SCAN single point with electric field gradients (20 atoms, 180 k-points): 24 s on 4 vCPUs (AMD EPYC).", "r²SCAN single point (20 atoms, 180 k-points): 33 s on 4 vCPUs (AMD EPYC).", "Together these used 3.8 vCPU-minutes."]}}